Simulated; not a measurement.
{"formula": "RhAg2Ga8", "space_group": "C2/m", "property": "optical response and colour of a metal", "method": {"name": "r²SCAN", "program": "dft", "known_error": "In our tests on 21 metals, its reflectance near 633 nm missed the measured one by 4 percentage points in the median, but by 19 to 28 in copper, TiN and AuAl₂, and in an earlier test by 38 in VN."}, "notes": ["The spectrum is that of independent particles, without local fields or spin–orbit coupling. The free electrons' damping isn't calculated, but taken as 0.1 eV. The transitions between bands are smeared by 0.1 eV, and their lifetimes, which would smooth peaks and dips, are left out.", "A reflectance is a flat surface's at normal incidence, and the colour is that of its mirror reflection in daylight. They and ε are means over polarisations. The film is free-standing and has that mean ε, and the sunlight is AM1.5G. The sphere is far smaller than the wavelength, and a value for a range is a mean over photon energy.", "The lowest plasmon is taken as the first energy at which ε₁ rises through zero with an ε₂ under 2, or under 5 if that zero is sharp. The strongest peak of energy loss can lie far higher. Over 8 eV ε₁ often grazes zero, so the plasmon can be many eV wide, and another zero could have counted. Its energy hasn't been tested against measurement."], "structure": {"cell": {"a": 17.276, "b": 4.204, "c": 5.346, "beta": 95.87}, "sites": [["Rh", "2a", 0, 0, 0], ["Ag", "4i", 0.3128, 0, 0.441], ["Ga", "4i", 0.1111, 0, 0.3309], ["Ga", "4i", 0.129, 0, 0.8217], ["Ga", "4i", 0.2911, 0, 0.9186], ["Ga", "4i", 0.4914, 0, 0.2619]], "relaxed_in": "r²SCAN", "starting_structure": "a calculated one from the Alexandria database"}, "values": {"unscreened_plasma_energy_of_free_electrons_eV": 5.16, "least_unscreened_plasma_energy_over_polarisations_eV": 4.08, "polarisation_of_plasmon_and_onset": "in the direction in which the crystal conducts best", "lowest_plasmon_eV": 14.1, "interband_onset_eV": null, "reflectance_percent": {"450 nm": 69, "550 nm": 70, "633 nm": 69, "650 nm": 69}, "permittivity_at_633_nm": {"ε1": -10, "ε2": 40}, "interband_ε2": {"0.5 eV": 71, "0.75 eV": 52, "1 eV": 49, "1.25 eV": 45, "1.5 eV": 38, "2 eV": 39, "3 eV": 16, "5 eV": 5.2}, "plasmonic_quality_−ε1/ε2_at_633_nm": 0.25, "colour_CIELAB": {"L*": 87, "a*": -1, "b*": 1, "C*": 1}, "sunlight_absorbed_by_an_opaque_piece_percent": 31, "daylight_through_a_10_nm_film_percent": 11, "width_of_hyperbolic_range_eV": 0.0, "absorption_of_a_small_sphere_in_water_um2_per_um3": {"400 to 700 nm": 9.7, "700 to 1350 nm": 3.0}, "mean_interband_ε2_from_800_to_2500_nm": 49}, "ground_state": {"method": "r²SCAN", "program": "dft", "energy_above_hull_meV_per_atom": 67, "magnetic_order": "none"}, "notes_on_the_results": {"notes": ["The free electrons' plasma energy is 5.16 eV (6.2 along b, 4.9 at 25° from c and 4.1 at 19° from a). The plasmon is given for light polarised in the direction in which the crystal conducts best. With the transitions between bands, the lowest plasmon lies at 14.10 eV, where that polarisation's ε₁ rises through zero and ε₂, with the free electrons' part, is 0.57.", "For light polarised in the direction in which the crystal conducts best, the ε₂ of the transitions between bands is already over 1 at 0.3 eV, the lowest energy that is looked at, so no onset is given. A clear window, in which it stays under 1 just above the plasmon, is looked for only where the plasmon lies under 5 eV.", "At 633 nm, depending on the polarisation, the reflectance runs from 68 to 71%, a contrast of 2 points by the unrounded values.", "The absorption of a small sphere of it in water has no strong, clear peak between 0.5 and 5 eV, but rises to 90 μm² per μm³ by 5 eV. The sphere's plasmon needs ε₁ near −3.5 and a small ε₂.", "From 0.65 eV to 1.91 eV, ε₁ is negative for one polarisation and positive for another. But to count as hyperbolic it has to be larger in size than ε₂ in both, and no such range is 0.05 eV wide. Within that stretch it comes nearest at 0.92 eV, where ε is −50 + 63i along b and 21 + 43i at 17° from a."]}, "run_times": {"this_property": ["r²SCAN single point with independent-particle optics (11 atoms, 320 k-points, 80-point k-mesh for the optics, 145 bands, k·p interpolation between the k-points): 42 s on 16 vCPUs (AMD EPYC)."]}}